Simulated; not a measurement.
{"formula": "Ba2Sr3LaTe6", "space_group": "C2/m", "property": "magnetic ground state among collinear orders", "method": {"name": "r²SCAN+rVV10", "program": "dft", "known_error": "On metals with no moment on V to Ni or in an f shell in our tests, it told rightly whether a magnet has a net moment or is an antiferromagnet in 4 of 7, gave moments to 7 of 18 that have no magnetic order, and made weak magnets' moments several times too large. Its competing phases and elements may have used any of our builds. Put on one zero, their energies agreed within 0.13 meV per atom in nine of ten, but about one magnetic run in fifty ended in another state."}, "notes": ["The values leave out spin–orbit coupling."], "values": {"magnetic_order": "none", "kind_of_order_is_decided_in_this_method": true, "net_moment_μB_per_formula_unit": 0.0}, "structure": {"cell": {"a": 20.732, "b": 4.74, "c": 9.562, "beta": 103.12}, "sites": [["Ba", "4i", 0.3339, 0, 0.1657], ["Sr", "2a", 0, 0, 0], ["Sr", "4i", 0.3319, 0, 0.6653], ["La", "2c", 0, 0, 0.5], ["Te", "4i", 0.1632, 0, 0.5727], ["Te", "4i", 0.1632, 0, 0.0927], ["Te", "4i", 0.4964, 0, 0.7408]], "relaxed_in": "r²SCAN+rVV10", "starting_structure": "a calculated one from the Alexandria database"}, "ground_state": {"method": "r²SCAN+rVV10", "program": "dft", "energy_above_hull_meV_per_atom": 34}, "notes_on_the_results": {"notes": ["No lower state came from starting with parallel spins.", "The ground state's Fermi level lies about 0.6 eV above a gap of about 1.7 eV, with 1 electron between them for every 12 atoms."]}}